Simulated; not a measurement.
{"formula": "TiNi3Al2", "space_group": "P4/mmm", "property": "Bader charges", "method": {"name": "r²SCAN, with Bader's analysis of the density", "program": "our DFT code", "known_error": "In our tests on over 100 crystals, our DFT code's and VASP's mean charges of an element differed by 0.01 e in the median, and by about 0.3 e at most, in perchlorates, where our DFT code's match a calculation with all the electrons."}, "notes": ["Sites are numbered by element in the order of the structure's list, and are given only where an element's atoms differ by 0.05 e or more.", "A Bader charge is not an oxidation state: in a salt it's usually smaller, and in an alloy it also counts how the atoms share the space.", "Our own script averages the atoms' charges, and gives any maximum of the density on a bond between two like atoms of a non-metal or metalloid to those atoms.", "Electrons between the atoms, as in an electride, count as an atom's unless the density has a maximum there.", "The remaining notes are on the crystal's structure and ground state.", "r²SCAN can give a metal moments that are too large, or that the real one lacks, and can choose the wrong order."], "caution": "The crystal's structure or ground state is in some doubt; see the notes after the results.", "values": {"mean_charges_e": {"Ti": 1.28, "Ni": -1.68, "Al": 1.88}, "charges_of_unlike_sites_e": {"Ni1": -1.87, "Ni2": -1.59}, "mean_basin_volumes_Å3": {"Ti": 10.3, "Ni": 17.3, "Al": 5.7}}, "structure": {"cell": {"a": 2.83, "c": 9.182}, "sites": [["Ti", "1a", 0, 0, 0], ["Ni", "1d", 0.5, 0.5, 0.5], ["Ni", "2h", 0.5, 0.5, 0.1872], ["Al", "2g", 0, 0, 0.3409]], "relaxed_in": "r²SCAN", "starting_structure": "a calculated one from the Alexandria database"}, "ground_state": {"method": "r²SCAN", "program": "our DFT code", "energy_above_hull_meV_per_atom": 71, "magnetic_order": "antiferromagnetic", "kind_of_order_is_decided_in_this_method": false}, "notes_on_the_results": {"notes": ["The remaining notes are on the crystal's structure and ground state.", "Another structure of this formula, one from Alexandria in space group P-3m1, lies 59 meV per atom below the crystal.", "The magnetic order is undecided, since the lowest states are too close to rank with confidence."]}, "run_times": {"this_property": ["Our DFT code, r²SCAN single point with Bader charges (12 atoms, 648 k-points, spin-polarised): 38 s on 16 vCPUs (Intel Xeon)."]}}